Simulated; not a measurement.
{"series": "Exchange of Cl in Si(SiCl3)Cl3 with a co-reactant, in the gas", "what_changes": "the co-reactant", "about": "These values are gathered from the members' own records, and the series may have further members that aren't given here. A pair of members is compared in the methods that have both. The methods disagree on it if two put it in opposite orders, each by more than any stated margin, and it's otherwise too close to tell if one is within that margin. Signs are counted likewise. A percentage is null where the mean size is within the margin. Agreement between methods doesn't show that they're right.", "quantities": [{"quantity": "the reaction's enthalpy at 298 K, in kJ/mol", "methods_and_checks": ["Single points, in Gaussian bases, on PBE0-D3(BJ) structures, with shared vibrational and spin–orbit terms. CCSD(T) is in a triple-zeta basis, with MP2's correction to quadruple zeta. A member may never have been made. The check that follows covers only the members that are marked as within it. On 30 measured exchange enthalpies (nearly all the mean, per ligand, of replacing all of a centre's halides, methyls or hydrides with HF or water), ωB97M-V is off by a mean of 5 kJ/mol (11%), and passes the marks that were set beforehand."], "members": [{"member": "HF, which leaves F on the centre and gives H–Cl", "note": "It's within the check.", "ωB97M-V": -42.7, "PBE0-D3(BJ)": -34.1, "r²SCAN-D4": -45.1, "ωB97M(2)": -43.0, "CCSD(T)": -44.5}, {"member": "NH3, which leaves NH2 on the centre and gives H–Cl", "note": "It's within the check.", "ωB97M-V": 20.1, "PBE0-D3(BJ)": 22.9, "r²SCAN-D4": 21.9, "ωB97M(2)": 19.8, "CCSD(T)": 19.1}, {"member": "H2O, which leaves OH on the centre and gives H–Cl", "note": "It's within the check.", "ωB97M-V": -13.8, "PBE0-D3(BJ)": -7.8, "r²SCAN-D4": -13.9, "ωB97M(2)": -14.5, "CCSD(T)": -15.7}], "agreement": {"margin": 4.0, "all methods": {"on_each_member's_sign": {"agree": 3, "disagree": 0}, "on_each_pair's_order": {"agree": 3, "disagree": 0}}, "PBE0-D3(BJ) against ωB97M-V": {"on_each_member's_sign": {"agree": 3, "disagree": 0}, "on_each_pair's_order": {"agree": 3, "disagree": 0}, "mean_difference": 5.8, "mean_absolute_difference_as_percent_of_the_mean_size": 22.7, "mean_absolute_difference_in_changes_between_members_as_percent_of_their_mean_size": 9.2}, "r²SCAN-D4 against ωB97M-V": {"on_each_member's_sign": {"agree": 3, "disagree": 0}, "on_each_pair's_order": {"agree": 3, "disagree": 0}, "mean_difference": -0.233, "mean_absolute_difference_as_percent_of_the_mean_size": 5.6, "mean_absolute_difference_in_changes_between_members_as_percent_of_their_mean_size": 6.7}, "ωB97M(2) against ωB97M-V": {"on_each_member's_sign": {"agree": 3, "disagree": 0}, "on_each_pair's_order": {"agree": 3, "disagree": 0}, "mean_difference": -0.433, "mean_absolute_difference_as_percent_of_the_mean_size": 1.7, "mean_absolute_difference_in_changes_between_members_as_percent_of_their_mean_size": 0.6}, "CCSD(T) against ωB97M-V": {"on_each_member's_sign": {"agree": 3, "disagree": 0}, "on_each_pair's_order": {"agree": 3, "disagree": 0}, "mean_difference": -1.57, "mean_absolute_difference_as_percent_of_the_mean_size": 6.1, "mean_absolute_difference_in_changes_between_members_as_percent_of_their_mean_size": 1.4}}}, {"quantity": "the saddle point's enthalpy over the separate reactants at 298 K, in kJ/mol", "methods_and_checks": ["Single points, in Gaussian bases, on PBE0-D3(BJ) structures, with shared vibrational and spin–orbit terms. CCSD(T) is in a triple-zeta basis, with MP2's correction to quadruple zeta. A member may never have been made. The check that follows covers only the members that are marked as within it. A check on 9 measured activation energies (of β-hydride elimination from alkyls of B, Al and Ga, and of the decay of SiH4, Si2H6 and GeH4) missed its marks, as only 5 gave a saddle in PBE0. With ωB97M-V added for such saddles, 9 of the same cases give one, and ωB97M-V is off by a mean of 10 kJ/mol (6.3%), and most on Si2H6, whose saddle lies under its products. Its changes between like molecules are 83% off, and too few are clear for a verdict. Any complex of the two reactants isn't calculated here. Where a Lewis acid meets a base such as NH3 or H2O, the barrier from their complex can be higher by 100 kJ/mol or more."], "members": [{"member": "HF, which leaves F on the centre and gives H–Cl", "ωB97M-V": 97.4, "PBE0-D3(BJ)": 95.9, "r²SCAN-D4": 84.2, "ωB97M(2)": 107.1, "CCSD(T)": 112.0}, {"member": "NH3, which leaves NH2 on the centre and gives H–Cl", "ωB97M-V": 40.4, "PBE0-D3(BJ)": 31.6, "r²SCAN-D4": 31.5, "ωB97M(2)": 44.2, "CCSD(T)": 46.5}, {"member": "H2O, which leaves OH on the centre and gives H–Cl", "ωB97M-V": 61.2, "PBE0-D3(BJ)": 58.5, "r²SCAN-D4": 54.3, "ωB97M(2)": 68.6, "CCSD(T)": 72.2}], "agreement": {"margin": 4.0, "all methods": {"on_each_member's_sign": {"agree": 3, "disagree": 0}, "on_each_pair's_order": {"agree": 3, "disagree": 0}}, "PBE0-D3(BJ) against ωB97M-V": {"on_each_member's_sign": {"agree": 3, "disagree": 0}, "on_each_pair's_order": {"agree": 3, "disagree": 0}, "mean_difference": -4.33, "mean_absolute_difference_as_percent_of_the_mean_size": 6.5, "mean_absolute_difference_in_changes_between_members_as_percent_of_their_mean_size": 12.8}, "r²SCAN-D4 against ωB97M-V": {"on_each_member's_sign": {"agree": 3, "disagree": 0}, "on_each_pair's_order": {"agree": 3, "disagree": 0}, "mean_difference": -9.67, "mean_absolute_difference_as_percent_of_the_mean_size": 14.6, "mean_absolute_difference_in_changes_between_members_as_percent_of_their_mean_size": 11.1}, "ωB97M(2) against ωB97M-V": {"on_each_member's_sign": {"agree": 3, "disagree": 0}, "on_each_pair's_order": {"agree": 3, "disagree": 0}, "mean_difference": 6.97, "mean_absolute_difference_as_percent_of_the_mean_size": 10.5, "mean_absolute_difference_in_changes_between_members_as_percent_of_their_mean_size": 10.4}, "CCSD(T) against ωB97M-V": {"on_each_member's_sign": {"agree": 3, "disagree": 0}, "on_each_pair's_order": {"agree": 3, "disagree": 0}, "mean_difference": 10.6, "mean_absolute_difference_as_percent_of_the_mean_size": 15.9, "mean_absolute_difference_in_changes_between_members_as_percent_of_their_mean_size": 14.9}}}]}